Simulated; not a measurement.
{"formula": "LuBr3", "space_group": "R-3", "property": "Bader charges", "method": {"name": "r²SCAN+rVV10, with Bader's analysis of the density", "program": "our DFT code", "known_error": "In our tests on over 100 crystals, our DFT code's and VASP's mean charges of an element differed by 0.01 e in the median, and by about 0.3 e at most, in perchlorates, where our DFT code's match a calculation with all the electrons."}, "notes": ["A Bader charge is not an oxidation state: in a salt it's usually smaller, and in an alloy it also counts how the atoms share the space.", "Our own script averages the atoms' charges, and gives any maximum of the density on a bond between two like atoms of a non-metal or metalloid to those atoms.", "The remaining notes are on the crystal's structure and ground state.", "The gap of a halide in r²SCAN+rVV10 is typically 25 to 35% too narrow, by our tests."], "structure": {"cell": {"a": 6.89, "c": 18.944}, "sites": [["Lu", "6c", 0, 0, 0.1664], ["Br", "18f", 0.0008, 0.3493, 0.4172]], "relaxed_in": "r²SCAN+rVV10", "starting_structure": "a calculated one from the Alexandria database"}, "values": {"mean_charges_e": {"Lu": 2.04, "Br": -0.68}, "mean_basin_volumes_Å3": {"Lu": 13.9, "Br": 38.3}}, "ground_state": {"method": "r²SCAN+rVV10", "program": "our DFT code", "energy_above_hull_meV_per_atom": 0, "magnetic_order": "none"}, "run_times": {"this_property": ["Our DFT code, r²SCAN+rVV10 single point with Bader charges (8 atoms, 196 k-points): 31 s on 4 vCPUs (Intel Xeon)."]}}